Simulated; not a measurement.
{"formula": "CaInGa2", "space_group": "P4/mmm", "property": "plasma frequency and Fermi velocity", "method": {"name": "r²SCAN", "program": "The DFT code and BoltzTraP2 26.3.1", "known_error": "In our tests on 28 metals, its plasma frequencies missed the measured ones by 13% in the median and were mostly too high, most of all in the magnets Fe and FeSn, at 1.7 and 2.6 times the measured."}, "notes": ["BoltzTraP2 interpolated the bands from 540 irreducible k-points. The sums over the Fermi surface are at 300 K, without spin–orbit coupling. The plasma frequency is Drude's, unscreened. All electrons are taken to have one mean free path λ, which isn't calculated. Correlations that make electrons heavier are left out."], "structure": {"cell": {"a": 4.493, "c": 4.318}, "sites": [["Ca", "1a", 0, 0, 0], ["In", "1c", 0.5, 0.5, 0], ["Ga", "2e", 0, 0.5, 0.5]], "relaxed_in": "r²SCAN", "starting_structure": "a calculated one from the Alexandria database"}, "values": {"plasma_frequency_eV": 7.68, "rms_fermi_velocity_1e5_m_per_s": 11.3, "resistivity_times_mean_free_path_1e-16_ohm_m2": 9.65, "lowest_plasma_frequency_eV": 7.54, "highest_plasma_frequency_eV": 7.76, "resistivity_times_mean_free_path_along_best_axis_1e-16_ohm_m2": 9.44, "resistivity_times_mean_free_path_along_worst_axis_1e-16_ohm_m2": 10.1}, "ground_state": {"method": "r²SCAN", "program": "dft", "energy_above_hull_meV_per_atom": 169, "magnetic_order": "none"}, "notes_on_the_results": {"notes": ["The plasma frequency is 7.76 eV in the ab plane and 7.54 along c, with a root mean square of 7.68. On their own k-mesh, these sums have 0.39 states per eV and atom at the Fermi level.", "The resistivity times λ is 9.44 × 10⁻¹⁶ Ω m² in the ab plane and 10.1 along c, with a harmonic mean of 9.65."]}, "run_times": {"this_property": ["r²SCAN single point with band energies, 5 runs (4 atoms, 490 k-points): from 11 s (bands at 224 k-points) to 20 s (bands at 320 k-points) on 4 vCPUs (Intel Xeon), summing to 78 s.", "BoltzTraP2, band interpolation and Boltzmann transport, 3 runs (4 atoms, 3 bands): from 6 s (100 irreducible k-points) to 8 s (540 irreducible k-points) on 4 vCPUs (AMD EPYC), summing to 20 s.", "Together these used 6.5 vCPU-minutes."]}}